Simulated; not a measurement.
{"series": "Loss of NiPr2 from Zn(NiPr2)Z as a radical, in the gas", "what_changes": "the ligand Z, which stays", "about": "These values are gathered from the members' own records, and the series may have further members that aren't given here. A pair of members is compared in the methods that have both. The methods disagree on it if two put it in opposite orders, each by more than any stated margin, and it's otherwise too close to tell if one is within that margin. Signs are counted likewise. A percentage is null where the mean size is within the margin. Agreement between methods doesn't show that they're right.", "quantities": [{"quantity": "the reaction's enthalpy at 298 K, in kJ/mol", "methods_and_checks": ["Single points, in Gaussian bases, on PBE0-D3(BJ) structures, with shared vibrational and spin–orbit terms. CCSD(T) is in a triple-zeta basis, with MP2's correction to quadruple zeta. A member may never have been made. The check that follows covers only the members that are marked as within it. On 36 measured main-group bond enthalpies (nearly all to H, halogens or alkyls, and none of them to Ga or In), ωB97M-V is off by a mean of 10 kJ/mol (3.1%), and passes the marks that were set beforehand."], "members": [{"member": "ZnH(NiPr2) (Z = H)", "note": "ωB97M-V's reaction energy is 29 kJ/mol below CCSD(T)'s 342 (both electronic), so the main value is unsure.", "ωB97M-V": 302.2, "PBE0-D3(BJ)": 286.8, "r²SCAN-D4": 284.1, "ωB97M(2)": 315.2, "CCSD(T)": 331.4}, {"member": "ZnMe(NiPr2) (Z = Me)", "note": "ωB97M-V's reaction energy is 25 kJ/mol below CCSD(T)'s 335 (both electronic), so the main value is unsure.", "ωB97M-V": 301.0, "PBE0-D3(BJ)": 285.6, "r²SCAN-D4": 282.0, "ωB97M(2)": 313.9, "CCSD(T)": 326.0}, {"member": "ZnCl(NiPr2) (Z = Cl)", "note": "ωB97M-V's reaction energy is 29 kJ/mol below CCSD(T)'s 329 (both electronic), so the main value is unsure.", "ωB97M-V": 292.9, "PBE0-D3(BJ)": 278.2, "r²SCAN-D4": 274.5, "ωB97M(2)": 304.5, "CCSD(T)": 321.9}, {"member": "Zn(NiPr2)2 (Z = NiPr2, diisopropylamido)", "ωB97M-V": 312.0, "PBE0-D3(BJ)": 294.9, "r²SCAN-D4": 286.7, "ωB97M(2)": 318.7, "CCSD(T)": 329.2}], "agreement": {"margin": 4.0, "all methods": {"on_each_member's_sign": {"agree": 4, "disagree": 0}, "on_each_pair's_order": {"agree": 3, "disagree": 0, "too_close_to_tell": 3}}, "PBE0-D3(BJ) against ωB97M-V": {"on_each_member's_sign": {"agree": 4, "disagree": 0}, "on_each_pair's_order": {"agree": 5, "disagree": 0, "too_close_to_tell": 1}, "mean_difference": -15.6, "mean_absolute_difference_as_percent_of_the_mean_size": 5.2, "mean_absolute_difference_in_changes_between_members_as_percent_of_their_mean_size": 12.3}, "r²SCAN-D4 against ωB97M-V": {"on_each_member's_sign": {"agree": 4, "disagree": 0}, "on_each_pair's_order": {"agree": 4, "disagree": 0, "too_close_to_tell": 2}, "mean_difference": -20.2, "mean_absolute_difference_as_percent_of_the_mean_size": 6.7, "mean_absolute_difference_in_changes_between_members_as_percent_of_their_mean_size": 37.9}, "ωB97M(2) against ωB97M-V": {"on_each_member's_sign": {"agree": 4, "disagree": 0}, "on_each_pair's_order": {"agree": 4, "disagree": 0, "too_close_to_tell": 2}, "mean_difference": 11.0, "mean_absolute_difference_as_percent_of_the_mean_size": 3.7, "mean_absolute_difference_in_changes_between_members_as_percent_of_their_mean_size": 34.5}, "CCSD(T) against ωB97M-V": {"on_each_member's_sign": {"agree": 4, "disagree": 0}, "on_each_pair's_order": {"agree": 3, "disagree": 0, "too_close_to_tell": 3}, "mean_difference": 25.1, "mean_absolute_difference_as_percent_of_the_mean_size": 8.3, "mean_absolute_difference_in_changes_between_members_as_percent_of_their_mean_size": 68.4}}}, {"quantity": "the length of the bond that breaks, in Å", "methods_and_checks": ["Relaxed in PBE0-D3(BJ), in the DFT code. On 33 measured gas-phase bond lengths, PBE0-D3(BJ) is off by a mean of 0.009 Å (0.5%), and passes the marks that were set beforehand."], "members": [{"member": "ZnH(NiPr2) (Z = H)", "PBE0-D3(BJ)": 1.816}, {"member": "ZnMe(NiPr2) (Z = Me)", "PBE0-D3(BJ)": 1.819}, {"member": "ZnCl(NiPr2) (Z = Cl)", "PBE0-D3(BJ)": 1.802}, {"member": "Zn(NiPr2)2 (Z = NiPr2, diisopropylamido)", "PBE0-D3(BJ)": 1.804}]}]}